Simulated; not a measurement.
{"property": "adsorption energy", "adsorbate": "Al(NMe2)3", "adsorbate_name": "tris(dimethylamido)aluminium", "adsorbate_formula": "C6H18AlN3", "surface": "bare NiAl(110)", "series": ["Adsorption of compounds of Al on bare NiAl(110), changing the ligands", "Adsorption of Al(NMe2)3 on bare silicides and aluminides, changing the compound"], "definition": "The energy of the slab with one adsorbate, less those of the relaxed clean slab and the free adsorbate, so that a negative one means binding. It has no zero-point, thermal or spin–orbit term.", "method": "Plane-wave PAW DFT, with a dipole correction and Gaussian smearing of 0.2 eV, extrapolated to none. r²SCAN+rVV10 relaxed the slabs at a cutoff of 570 eV with a shifted 2×2 mesh, and their energies are single points with a Γ-centred 3×3 mesh. rev-vdW-DF2 and vdW-DF2 each relaxed the lowest structure and its references again, with no search of its own (so a looser form may be lower in it) and with the slab scaled to its own lattice, at 510 eV (570 for vdW-DF2). The free adsorbate is in a box, at Γ with 0.01 eV of smearing, relaxed from a conformer that the learned potential OrbMol chose. The DFT code's cutoffs are the middle of a smooth edge, and its single points have its search for lower electronic states. The slab's runs have no spin.", "slab": "The slab was cut from the bulk crystal, with 4 atomic layers. The lowest 2 are held at the bulk's places. Its cell has 32 Ni and 32 Al, and one adsorbate on one side, which is 1.08 per nm².", "search": "The learned potential PET-MAD with D3 and another learned potential proposed poses from 240 starts and 48 further moves. DFT took a few steps in 10 trials, and went on to relax 3. The search was for the whole molecule, and didn't look for its reactions, whose products may lie much lower. Starts were put in contact, so a barrier may lie between the gas and a structure here.", "known_errors": "Against 16 measured energies of NH₃ and small organic molecules on Cu, Ag, Au and Pt, r²SCAN+rVV10 failed our check. It missed them by 0.22 eV on average (31% of their mean), always binding too strongly, and changes between like cases by 0.22 eV (42%). The other methods' errors in the energies were 11% in rev-vdW-DF2, 34% in vdW-DF2 and 55% in RPBE (4 cases). None of those adsorbates had Al. Against the RPA on its own structures, on Cu, Ru, Mo and TiN, r²SCAN+rVV10 bound molecules more strongly by 0.42 eV on average (44%, in 38 cases), and atoms and radicals by 0.45 eV (12%, in 17). rev-vdW-DF2 did so by 21% and 13%. In 70 random cases, two searches that were at least as thorough as this one differed by over 0.05 eV in five (by up to 1.2 eV, or about 50%), and in a sixth only one of them found a minimum with the molecule whole. So a lower structure is missed in a few per cent or more. In 25 cases, 1.3 to 2 times the area moved the energy by 0.02 eV on average (1%), and 0.19 at most. On ten metallic faces two more held layers moved CO's and O's energies by 0.06 eV on average (2%), and by 0.13 at most.", "notes": ["The energies count from a single molecule, but its vapour can be largely dimers or larger clusters, from which it would bind less strongly."], "adsorption_energy_eV": {"r²SCAN+rVV10": -2.78, "rev-vdW-DF2": -2.57, "vdW-DF2": -1.63}, "agreement": "The 3 functionals agree on the sign. They span 1.15 eV, or 41% of r²SCAN+rVV10's value.", "log10_of_the_desorption_rate_per_s": {"about": "Only an estimate, which takes the binding energy for the barrier. Its prefactor of 1e16 per second is assumed, and could be off by two or three powers of ten. Each 0.1 eV of error in the energy is about another, and r²SCAN+rVV10 mostly binds too strongly, so the true rate is probably higher, and may lie outside the range. A reaction may come first.", "150 °C": {"r²SCAN+rVV10": -17, "range_over_the_functionals": [-17, -3]}, "300 °C": {"r²SCAN+rVV10": -8, "range_over_the_functionals": [-8, 2]}}, "in_r²SCAN+rVV10": {"geometry": {"about": "A bond here is a distance within 0.4 Å of the sum of two covalent radii, or 0.3 Å with H.", "binding": "Its Al is bonded to 1 Ni of the surface; 2 of its N are each bonded to 1 Al of the surface.", "bonds_to_the_surface": {"adsorbate Al (which had bonds to 3 N) to surface Ni": {"ang": [2.37], "bond_index_ICOBI": [0.36]}, "adsorbate N (which had bonds to 2 C and 1 Al) to surface Al": {"ang": [2.04, 2.04], "bond_index_ICOBI": [0.47, 0.46]}}, "height_of_its_lowest_Al_over_the_outermost_Al_and_Ni_ang": 2.21, "its_most_changed_bonds_free_and_adsorbed_ang": {"Al–N": [[1.777, 1.988], [1.777, 1.984], [1.777, 1.812]], "C–N": [[1.447, 1.481], [1.447, 1.481], [1.447, 1.474], [1.447, 1.473]], "C–H": [[1.1, 1.09], [1.1, 1.094], [1.091, 1.097], [1.1, 1.094]]}, "largest_move_in_the_slab_but_for_H_ang": {"Al": 0.34}, "shortest_distance_to_its_periodic_images_ang": 3.41}, "parts_of_the_energy_eV": {"straining_the_slab": 0.47, "straining_the_adsorbate": 2.41, "between_its_periodic_images_without_the_slab": -0.04, "joining_the_two_in_those_shapes": -5.62}, "rVV10's_term_within_the_whole_eV": -0.82, "bader_charges_e": {"net_on_the_adsorbate's_atoms": -0.28, "at_its_closest_bonds_before_and_after": {"adsorbate Al (which had bonds to 3 N)": [2.46, 2.38], "surface Ni": [-1.81, -2.48], "adsorbate N (which had bonds to 2 C and 1 Al)": [-1.51, -1.55], "surface Al": [1.51, 1.86]}}, "dipole_of_the_free_adsorbate_debye": 0.0, "work_function_clean_and_covered_eV": [4.87, 3.79], "d_band_centre_of_the_clean_site_from_the_fermi_level_eV": {"Ni": -1.65}, "other_relaxed_structures": [{"binding": "Its Al is bonded to 1 Ni of the surface; 2 of its N are each bonded to 1 Al of the surface.", "closest_bonds": ["adsorbate Al (which had bonds to 3 N) to surface Ni, 2.42 Å", "adsorbate N (which had bonds to 2 C and 1 Al) to surface Al, 2.03 Å"], "energy_from_the_same_zero_eV": -2.66}, {"binding": "Its Al is bonded to 2 Ni of the surface; 1 of its N is bonded to 1 Al of the surface; 1 of its N is bonded to 1 Ni of the surface.", "closest_bonds": ["adsorbate Al (which had bonds to 3 N) to surface Ni, 2.53 Å", "adsorbate N (which had bonds to 2 C and 1 Al) to surface Al, 2.03 Å"], "energy_from_the_same_zero_eV": -2.04}], "structure": {"about": "In Å, from the slab's nearest atom, with z along the outward normal.", "cell_ang": [[11.43, 0.0, 0.0], [-5.715, 8.082, 0.0], [0.0, 0.0, 30.0]], "adsorbate": ["Al -1.10 -2.02 1.79", "C 1.26 -3.69 2.66", "N -0.07 -3.70 2.01", "C -0.87 -4.74 2.69", "H 1.71 -4.68 2.61", "H 1.93 -2.99 2.17", "H 1.17 -3.41 3.72", "H -1.89 -4.76 2.30", "H -0.92 -4.53 3.77", "H -0.42 -5.72 2.54", "C 1.23 -0.30 2.67", "N -0.09 -0.32 2.01", "C -0.93 0.69 2.70", "H 1.66 0.70 2.64", "H 1.92 -0.98 2.17", "H 1.14 -0.61 3.72", "H -0.50 1.69 2.57", "H -1.94 0.70 2.31", "H -0.98 0.47 3.77", "C -1.95 -2.06 4.45", "N -2.38 -2.03 3.07", "C -3.81 -1.96 2.98", "H -0.85 -2.11 4.53", "H -2.34 -2.94 5.00", "H -2.27 -1.17 5.01", "H -4.14 -1.97 1.93", "H -4.22 -1.03 3.43", "H -4.31 -2.80 3.49"], "nearest_atoms_of_the_slab": ["Al 0.00 0.00 0.00", "Al 0.01 -4.01 0.00", "Ni -1.46 -2.01 -0.55", "Ni -4.31 -2.00 -0.54", "Al 2.87 0.03 -0.39", "Al 2.87 -4.04 -0.38", "Al -2.87 0.02 -0.39", "Al -2.87 -4.03 -0.38", "Ni 1.46 -2.00 -0.59", "Ni -1.42 -6.03 -0.55", "Ni -1.42 2.02 -0.55", "Al -5.72 0.03 -0.35", "Ni 1.42 -6.04 -0.54", "Ni 1.42 2.03 -0.54", "Al -5.73 -4.04 -0.34", "Ni 4.28 -2.00 -0.54"]}}, "as_the_other_functionals_relaxed_it": {"rev-vdW-DF2": {"lattice_longer_by_percent": 0.8, "bond_from_its_Al_to_Ni_ang": 2.38}, "vdW-DF2": {"lattice_longer_by_percent": 2.8, "bond_from_its_Al_to_Ni_ang": 2.44}}, "orbital_levels_from_the_vacuum_eV": {"about": "An empty level within 1.2 eV of the vacuum is left out.", "r²SCAN+rVV10": {"free_adsorbate": {"highest_filled": -4.85}}}, "runs_below": "They are those on the slab with its adsorbate, and any that ran out of memory. The references' had like inputs, and are left out with their warnings. The first steps were stopped after six on purpose, which the DFT code can call a failure.", "run_times": ["run in the DFT code that needed more memory: 45 s on 8 vCPUs (AMD EPYC).", "relaxations with a learned potential, and not DFT (92 atoms): 42 s on one shared H100.", "search for poses with the learned potential PET-MAD-S 1.6.0 and D3 (92 atoms): 1,051 s on 16 vCPUs (AMD EPYC).", "r²SCAN+rVV10 first steps from several poses in the DFT code, 3 runs (92 atoms): 367 to 2,047 s each on 8 vCPUs (AMD EPYC, Intel Xeon).", "r²SCAN+rVV10 relaxation, 3 runs (92 atoms): 111 to 208 s each on 8 vCPUs (AMD EPYC, Intel Xeon).", "r²SCAN+rVV10 single point, 3 runs (92 atoms): 431 to 1,217 s each on 8 vCPUs (Intel Xeon).", "rev-vdW-DF2 relaxation (92 atoms): 392 s on 8 vCPUs (AMD EPYC).", "rev-vdW-DF2 single point (92 atoms): 78 s on 8 vCPUs (AMD EPYC).", "vdW-DF2 relaxation (92 atoms): 493 s on 8 vCPUs (Intel Xeon).", "vdW-DF2 single point (92 atoms): 116 s on 8 vCPUs (AMD EPYC)."]}